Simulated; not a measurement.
{"formula": "WPt", "space_group": "Pmma", "property": "Bader charges", "method": {"name": "r²SCAN, with Bader's analysis of the density", "program": "our DFT code", "known_error": "In our tests on over 100 crystals, our DFT code's and VASP's mean charges of an element differed by 0.01 e in the median, and by about 0.3 e at most, in perchlorates, where our DFT code's match a calculation with all the electrons."}, "notes": ["A Bader charge is not an oxidation state: in a salt it's usually smaller, and in an alloy it also counts how the atoms share the space.", "Our own script averages the atoms' charges, and gives any maximum of the density on a bond between two like atoms of a non-metal or metalloid to those atoms.", "Electrons between the atoms, as in an electride, count as an atom's unless the density has a maximum there.", "The values leave out spin–orbit coupling."], "structure": {"cell": {"a": 4.485, "b": 2.74, "c": 4.963}, "sites": [["W", "2e", 0.25, 0, 0.1626], ["Pt", "2f", 0.25, 0.5, 0.6626]], "relaxed_in": "r²SCAN", "starting_structure": "a calculated one from the Alexandria database"}, "values": {"mean_charges_e": {"W": 0.86, "Pt": -0.86}, "mean_basin_volumes_Å3": {"W": 13.6, "Pt": 16.9}}, "ground_state": {"method": "r²SCAN", "program": "our DFT code", "energy_above_hull_meV_per_atom": 18, "magnetic_order": "none"}, "run_times": {"this_property": ["Our DFT code, r²SCAN single point with Bader charges (4 atoms, 3,520 k-points): 31 s on 4 vCPUs (AMD EPYC)."]}}